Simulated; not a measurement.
{"film": "amorphous In–Ga–Zn oxide (In:Ga:Zn = 5:1:6)", "defect": "one H in an oxygen vacancy", "method": "Plane-wave PAW DFT in VASP 6.6.1, with the potentials In_d, Ga_d_GW, Zn, O and H, at 450 eV, in a periodic amorphous cell of about 72 metal atoms, made self-consistent at the one k-point (¼, ¼, ¼). Each run begins with a rough one in PBEsol, which in a charged cell gives a BRMIX warning, as it starts from neutral atoms. Every run is a single point at a structure that r²SCAN relaxed in our DFT code, in a cell that a learned potential had quenched. A defect's structure is a minimum from a search about one site. It needn't be the lowest there, nor its charge the stable one. The cell has one defect for about 100 O, and a uniform background cancels any charge. Its O are matched to the perfect film's by the least movement, which also names any vacant site, and a distance from the defect is from the nearest of that site and its H. r²SCAN and LAK are meta-GGAs, and HSE06 is a screened hybrid. A quadrupole coupling, as NMR sees it, is C_Q = eQV_zz/h, where V_zz is the largest principal value in size of the electric field gradient at the nucleus, with the atoms at rest and no spin. η is that tensor's asymmetry, from 0 to 1, and near 1 the sign of C_Q means little. Q is 2.85783 for ²H, −25.58 for ¹⁷O, 772 for ¹¹⁵In, 107 for ⁷¹Ga and 122 for ⁶⁷Zn, in mb (Pyykkö, Mol. Phys. 116, 1328, 2018), the last good to 8%. The cores are frozen, so their polarisation is left out. The atoms described are any H, any hydroxyl's O, the nearest metal to any H on metal and, where electrons are trapped, the nearby metal or pair of metals whose spheres gain most s electrons in r²SCAN. Beside an H, those must also match the metals that hold the electrons in our DFT code. If that leaves no O or no metal, the most changed one is added, which is that within 4 Å whose 1s level the defect moves most, up or down. In, Ga and Zn count as bonded to O within 2.65, 2.35 and 2.5 Å, and to H within 2.45, 2.2 and 2.25, and H to O within 1.3.", "film's_making": "The film is modelled by 7 cubic, periodic and stoichiometric cells of 162 atoms, with no surface and no hydrogen of their own. A learned potential cooled each from a melt, at 10 K/ps from 1,900 to 700 K, at no pressure. 1 more of this film's cells was dropped for beginning to crystallise. r²SCAN relaxed the cells to zero pressure, though a cube keeps a shear stress of about 1 GPa, and aged them: it put a vacancy (neutral, and +2) or a proton at each O, or a hydride beside each metal atom, relaxed, undid that and relaxed again, and kept any form that was over 0.04 eV lower with no O–O or metal–metal bond. A wider search can still find lower ones. A sputtered or ALD film isn't made so, and its structure may differ.", "known_errors": "Against PySCF's r²SCAN with all electrons in 11 small molecules, the gradients at In, Ga and Zn were on average 10 to 12% too small with the usual potentials, and 2 to 4% with semicore ones, which free the next s and p shells. With either they were about 4% too small at O, and 3% too large at H. In four cells of amorphous InGaZnO₄, semicore potentials raised In's by 10%, Ga's by 9% and Zn's by 4%. No value here is corrected for that. In five defects' cells with the usual potentials, a cutoff of 600 eV or four k-points moved an element's in r²SCAN by under 1% on average. No larger cell was tried, and no second code has repeated a film.", "lab_check": "Against seven measured couplings of Zn, Ga and O in crystalline oxides and hydroxides, r²SCAN's median miss was 20%, which misses our bar of 15%, LAK's 20% and HSE06's 18%. r²SCAN's were 20 to 26% too small at three Ga, 43% at the one Zn, and up to 17% too large at three O. With semicore potentials, which we tried afterwards, its median miss was 18%. We found none at In or H, or in a film.", "series": "Quadrupole couplings: single H atoms in oxygen vacancies in amorphous In–Ga–Zn oxide (In:Ga:Zn = 5:1:6)", "cell": {"name": "cell 2, site 145", "atoms_with_no_defect": "In30 Ga6 Zn36 O90", "side_Å": 12.76, "film's_density_g/cm³": 6.14}, "charge": "−1", "hydrogen_is": "H on metal", "metals_about_the_vacant_site_in_the_perfect_film": "In3", "atoms_within_4_Å_of_the_defect_or_described_below,_by_their_numbers_in_this_cell,_xyz_in_Å": "the vacant site: 0.63 2.28 0.81; H 161: 0.00 0.00 0.00; In 3: 1.08 -0.09 1.45; In 23: 0.17 1.95 -1.02; In 2: -0.83 -1.35 -1.34; In 17: 2.54 2.92 1.59; In 20: -0.43 4.35 0.45; O 118: -1.10 0.68 -2.10; O 128: 1.18 4.51 1.97; O 122: -0.99 0.32 2.41; O 101: 1.07 2.00 3.46; O 102: 2.34 -1.37 0.21; O 78: -2.53 -1.04 -0.03; O 79: 2.88 0.90 1.61; Zn 44: -2.59 0.44 1.21; O 115: -0.39 -2.91 0.15; O 141: 0.88 -1.66 -2.46; O 103: 2.04 1.13 -2.13; O 74: 3.28 3.72 -0.21; O 90: -0.62 3.93 -1.75; O 119: 1.08 -1.82 2.72; O 156: -2.81 2.18 0.38; In 8: 2.84 -1.04 -1.88; Ga 34: -0.77 1.40 3.98; Zn 41: -2.20 -2.78 0.90; O 98: -2.00 4.67 1.81; In 21: 1.60 -3.26 1.05; Zn 46: 3.03 2.92 -2.07; In 25: 1.12 4.03 4.32; In 7: -0.87 -1.61 3.55", "about_this_form": ["A wider search in r²SCAN has since found a lower form at this site and charge.", "In r²SCAN this form's highest filled level lies over the conduction edge or within 0.3 eV of it, so in a larger cell the band may take its electrons.", "Its H is bonded as at charge +1, and metals nearby trap the two further electrons. Except in Ga-rich films with no In, such forms nearly always lie over their site's form at +1 in HSE06, even with the Fermi level at the conduction edge.", "The film doesn't go back once this defect is undone, so its changes include a lasting rearrangement."], "nuclei": [{"nucleus": "²H of atom 161", "is": "an H on metal", "neighbours_(and_how_many_O_each_metal_has)": "In at 1.81 Å (4 O), In at 2.08 Å (5 O), In at 2.21 Å (3 O); nearest O at 2.47 and 2.63 Å", "C_Q_MHz": {"r²SCAN": 0.054, "LAK": 0.056, "HSE06": 0.054}, "η": {"r²SCAN": 0.47, "LAK": 0.48, "HSE06": 0.49}}, {"nucleus": "¹⁷O of atom 101", "is": "the most changed O within 4 Å", "neighbours_(and_how_many_O_each_metal_has)": "Zn at 1.91 Å (3 O), Ga at 2.00 Å (5 O), In at 2.20 Å (7 O), In at 2.55 Å (5 O)", "from_the_defect_Å": 2.71, "in_the_perfect_film": "Ga at 1.95 Å (5 O), Zn at 1.98 Å (4 O), In at 2.30 Å (6 O), In at 2.33 Å (7 O)", "moved_from_there_Å": 0.42, "in_the_perfect_film_in_r²SCAN": {"C_Q_MHz": -1.04, "η": 0.47}, "C_Q_MHz": {"r²SCAN": -2.0, "LAK": -1.91, "HSE06": -2.13}, "η": {"r²SCAN": 0.45, "LAK": 0.51, "HSE06": 0.37}}, {"nucleus": "¹¹⁵In of atom 3", "is": "the nearest metal to an H on metal", "neighbours": "O at 2.06, 2.15, 2.18 and 2.32 Å; H at 1.81 Å; nearest metal Zn at 3.10 Å", "from_the_defect_Å": 1.81, "in_the_perfect_film": "O at 2.14, 2.14, 2.21, 2.21, 2.23 and 2.30 Å; nearest metal In at 3.08 Å", "moved_from_there_Å": 0.57, "in_the_perfect_film_in_r²SCAN": {"C_Q_MHz": 95, "η": 0.88}, "C_Q_MHz": {"r²SCAN": -188, "LAK": -187, "HSE06": -199}, "η": {"r²SCAN": 0.89, "LAK": 0.89, "HSE06": 0.86}}, {"nucleus": "¹¹⁵In of atom 23", "is": "a metal with a share of the trapped electrons", "neighbours": "O at 2.09, 2.25 and 2.32 Å; H at 2.21 Å; nearest metal In at 2.88 Å", "from_the_defect_Å": 1.92, "in_the_perfect_film": "O at 2.07, 2.12, 2.12, 2.20 and 2.20 Å; nearest metal Zn at 3.14 Å", "moved_from_there_Å": 0.55, "s_electrons_gained_in_r²SCAN": 0.16, "in_the_perfect_film_in_r²SCAN": {"C_Q_MHz": 210, "η": 0.53}, "C_Q_MHz": {"r²SCAN": -372, "LAK": -382, "HSE06": -392}, "η": {"r²SCAN": 0.52, "LAK": 0.5, "HSE06": 0.51}}, {"nucleus": "¹¹⁵In of atom 20", "is": "a metal with a share of the trapped electrons", "neighbours": "O at 2.10, 2.11, 2.23 and 2.25 Å; nearest metal In at 2.88 Å", "from_the_defect_Å": 2.35, "in_the_perfect_film": "O at 2.09, 2.16, 2.17, 2.18 and 2.31 Å; nearest metal Zn at 3.20 Å", "moved_from_there_Å": 0.19, "s_electrons_gained_in_r²SCAN": 0.07, "in_the_perfect_film_in_r²SCAN": {"C_Q_MHz": 336, "η": 0.42}, "C_Q_MHz": {"r²SCAN": 265, "LAK": 263, "HSE06": 281}, "η": {"r²SCAN": 0.43, "LAK": 0.48, "HSE06": 0.43}}], "other_atoms_within_4_Å": {"columns": "the atom (and its neighbours), its distance from the defect in Å, C_Q in MHz in the perfect film in r²SCAN, the same here in r²SCAN, LAK and HSE06, and η here in r²SCAN", "rows": ["In 2 (5 O and 1 H, was 6 O) 2.08 221 243 241 260 0.89", "In 17 (5 O) 2.16 173 -203 -202 -215 0.30", "O 118 (In2Ga) 2.47 4.65 5.18 4.85 5.41 0.37", "O 128 (In3Zn) 2.58 -2.42 2.23 -2.07 2.36 0.88", "O 122 (In2GaZn) 2.63 -1.28 1.81 1.73 1.84 0.82", "O 102 (In3Zn, was In3) 2.72 -1.18 1.86 1.73 1.96 0.82", "O 78 (In2Zn2) 2.74 -1.31 1.13 1.06 1.22 0.54", "O 79 (In2Zn) 2.76 4.72 5.24 4.82 5.54 0.15", "Zn 44 (4 O) 2.89 -12.2 -10.3 -10.4 -10.7 0.28", "O 115 (In2Zn2) 2.94 -1.47 -1.30 -1.18 -1.48 0.38", "O 141 (In2Zn) 3.10 4.10 4.93 4.57 5.17 0.71", "O 103 (In2GaZn) 3.16 2.86 -2.81 -2.66 -2.91 0.80", "O 74 (InZn3) 3.18 2.81 -1.17 -1.15 -1.19 0.87", "O 90 (In2Zn2, was In2Zn) 3.29 4.49 3.97 3.50 4.16 0.16", "O 119 (In4) 3.44 1.36 2.29 2.13 2.43 0.73", "O 156 (InZn2) 3.46 -3.19 -3.23 -3.09 -3.42 0.94", "In 8 (6 O, was 5 O) 3.56 -217 -124 -123 -132 0.89", "Ga 34 (5 O) 3.58 -22.7 -25.4 -25.5 -26.3 0.30", "Zn 41 (4 O) 3.66 17.2 14.5 14.8 15.0 0.86", "O 98 (In2Zn2) 3.69 -2.46 -2.17 -1.93 -2.39 0.23", "In 21 (6 O, was 5 O) 3.78 -147 -125 -123 -134 0.86", "Zn 46 (4 O) 3.79 -23.2 -14.0 -14.2 -14.6 0.65", "In 25 (7 O) 3.95 -185 -173 -172 -183 0.78", "In 7 (5 O) 4.00 -173 -176 -173 -189 0.59"]}, "run_times": ["r²SCAN ground state, with core levels and field gradients, in VASP, 2 runs (162 atoms): 599 to 719 s each on 16 vCPUs (AMD EPYC).", "LAK ground state, with core levels and field gradients, in VASP (162 atoms): 845 s on 16 vCPUs (Intel Xeon).", "HSE06 ground state, with core levels and field gradients, in VASP (162 atoms): 3,953 s on 16 vCPUs (AMD EPYC)."]}